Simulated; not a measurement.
{"formula": "BaScSe3", "space_group": "C2/m", "property": "spin–orbit splittings at the band edges", "method": {"name": "r²SCAN with spin–orbit coupling", "program": "dft", "known_error": "In our tests on 11 semiconductors with no atom heavier than tellurium, r²SCAN's split-off energies were typically 5% under the measured ones (in Carrier and Wei, arXiv:cond-mat/0403409), while its gaps are usually too narrow, and its spin splittings have had only one test against measurement (Sakano et al., arXiv:1205.3005)."}, "notes": ["The bands, and so the gap, were made self-consistent with spin–orbit coupling, with no atom moved.", "The crystal has an inversion, which with time reversal keeps every level twofold, so no band's spins are split.", "Coordinates of k are in the reciprocal axes of the conventional cell.", "The remaining notes are on the crystal's structure and ground state.", "The gap in r²SCAN+rVV10 is typically 20 to 30% too narrow, by our tests."], "values": {"r²SCAN_gap_without_the_coupling_eV": 1.74, "r²SCAN_gap_with_the_coupling_eV": 1.73, "valence_top_at": "zone-boundary point k = (0.5, 0.5, 0)", "conduction_bottom_at": "zone-boundary point k = (1, 0, −0.5)", "valence_spin_splitting_meV": 0, "valence_spin_splitting_coefficient_α_eV_Å": 0, "conduction_spin_splitting_meV": 0, "conduction_spin_splitting_coefficient_α_eV_Å": 0}, "structure": {"cell": {"a": 13.872, "b": 5.635, "c": 7.784, "beta": 106.68}, "sites": [["Ba", "4i", 0.1118, 0, 0.349], ["Sc", "4i", 0.3442, 0, 0.0993], ["Se", "4i", 0.1518, 0, 0.9272], ["Se", "4i", 0.3489, 0, 0.4263], ["Se", "4i", 0.453, 0, 0.842]], "relaxed_in": "r²SCAN+rVV10", "starting_structure": "a calculated one from the Alexandria database"}, "ground_state": {"method": "r²SCAN+rVV10", "program": "dft", "energy_above_hull_meV_per_atom": 120, "magnetic_order": "none"}, "notes_on_the_results": {"notes": ["Without the coupling, neither edge is a threefold level that lies clear of the other bands, so no split-off energy is given."]}, "run_times": {"this_property": ["r²SCAN single point, 2 runs (10 atoms): 4 s (36 k-points) and 17 s (135 k-points) on 4 vCPUs (AMD EPYC).", "r²SCAN single point with band energies, 2 runs (10 atoms, 36 k-points): 11 s (bands at 75 k-points) and 14 s (bands at 93 k-points) on 16 vCPUs (AMD EPYC).", "r²SCAN single point with band energies (10 atoms, 36 k-points, bands at 30 k-points): 14 s on 4 vCPUs (AMD EPYC).", "r²SCAN+SOC single point with band energies (10 atoms, 36 k-points, with a search for the band edges over many further k-points): 12 s on 16 vCPUs (AMD EPYC).", "Together these used 12 vCPU-minutes."]}}